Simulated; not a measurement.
{"formula": "Cu2GaAlO4", "space_group": "P-3m1", "property": "point defect", "of": {"defect": "interstitial H"}, "method": {"name": "r²SCAN supercell at one k-point, searched from several starting structures in PBEsol, corrected for its size, and set against HSE06's band edges", "program": "VASP 6.6.1, with our DFT code for the band edges and the permittivity, and pydefect 0.10.1 for the correction", "known_error": "Hydrogen's levels were 0.07 eV from measured ones on average in eight semiconductors; formation energies were 0.5 eV off for Schottky and Frenkel pairs, nearly all in halides, and a like calculation of neutral oxygen vacancies was 0.8 eV off."}, "notes": ["Charges from +1 to −1 were calculated, in a supercell of 96 atoms whose images lie 10.1 Å apart. There, at one mean-value k-point, away from Γ, VASP relaxed twelve defect structures with PBEsol, and then, with r²SCAN, the best at each charge that the defect held. A relaxation stops, often at its first step in the second functional, once it is predicted to gain under 4 meV more in the first or 8 meV in the second, and that gain is counted. One that runs out of steps may have up to 50 meV left. The size correction (after Kumagai and Oba) uses a static permittivity of 6.8 to 10.7 by axis.", "H₂ and O₂ are taken as no richer than at 1000 K and 1 bar, and all else is at 0 K. Steam and hydrogen's other gaseous compounds are counted only as solids at 0 K, so in a crystal that hydrogen reduces easily the true formation energy is higher.", "Only its likeliest places were calculated, so a lower one may have been missed. Only the nearest neighbours are listed, so longer bonds may be left out. HSE06 often makes so wide a gap too narrow, by a few tenths of an eV or, in the widest, by over 2 eV, so levels may lie further from one edge or both than is given, and one just inside the true gap may be missed. The edges' error also passes into the formation energies of charged states, and of those with a shallow or localised carrier.", "The remaining notes are on the crystal's structure and ground state.", "r²SCAN binds monovalent Cu in oxides too weakly against divalent Cu and the metal, by about 0.1 eV for each Cu atom in our test against measurement. So it makes Cu₂O unstable against CuO and Cu, though the real one is stable.", "r²SCAN puts Cu's and Ag's filled d levels too high, so such a compound's gap is typically 0.8 to 1.5 eV too narrow, and can close."], "caution": "Some of these results are doubtful; see the notes after them.", "values": {"host_band_gap_eV": 2.89, "stable_charges": null, "transition_levels": [{"charges": "+1/0", "above_valence_band_eV": null, "below_conduction_band_eV": null}, {"charges": "0/-1", "above_valence_band_eV": 2.38, "below_conduction_band_eV": 0.51}], "formation_energy_with_fermi_level_at_valence_band_top_eV": {"+1": null, "0": 1.8, "-1": 4.18}, "formation_energy_with_fermi_level_in_mid_gap_eV": 1.8, "growth_for_these_energies": {"favours_the_defect": "most", "chemical_potentials_from_elements_at_0_K_eV": {"H": -0.85}, "in_equilibrium_with": ["the phases into which the crystal would decompose, in its place", "elemental Cu", "solid CuGaO₂ from the Materials Project", "solid GaO(OH) from the Materials Project"]}, "unpaired_electrons": {"+1": 0, "0": 1, "-1": 0}}, "structure": {"cell": {"a": 2.905, "c": 11.375}, "sites": [["Cu", "2d", "1/3", "2/3", 0.2534], ["Ga", "1a", 0, 0, 0], ["Al", "1b", 0, 0, 0.5], ["O", "2d", "1/3", "2/3", 0.0905], ["O", "2d", "1/3", "2/3", 0.4167]], "relaxed_in": "r²SCAN", "starting_structure": "a calculated one from the Open Quantum Materials Database"}, "ground_state": {"method": "r²SCAN", "program": "our DFT code", "energy_above_hull_meV_per_atom": 10, "magnetic_order": "none"}, "notes_on_the_results": {"notes": ["Aligned by the mean electrostatic potential, HSE06's valence-band top lies 0.84 eV below r²SCAN's, and its conduction-band bottom 0.31 eV above r²SCAN's, whose gap is 1.74 eV with the supercell's settings. Unless it is said below, a deep level stays put while those edges move, so its depth changes by that edge's shift.", "At a charge of +1, it has 3 Cu at 1.69 Å. At a charge of 0, with one unpaired electron and 74% of the atoms' spin on three Cu and one H, it has 3 Cu at 1.69 Å. At a charge of −1, it has 3 Cu at 1.69 Å.", "These energies put the crystal 10 meV per atom above its competing phases of other formulas, which is within the functional's error, so it is taken as level with them, which narrows the chemical potentials' range or fixes them.", "The following capture's numbers are only for information, and aren't settled, since the energy of one of its two charges isn't. At a charge of +1 the defect can capture an electron from the conduction-band bottom, which frees 1.68 eV. The atoms then move, by 0.7 amu^½ Å in mass-weighted distance, and give 0.28 eV to phonons, so the emission peaks at 1.40 eV. Of that relaxation, 0.15 eV is the correction for the cell's size, mostly for the ions' polarisation beyond it. The motion and its forces are only those within the cell. By the forces that set off that motion, the phonons' mean energy is 81 meV. That makes the band 0.35 eV wide at half its height in the cold, and 0.37 eV at 300 K. The classical barrier to capture and the Huang–Rhys factor are too sensitive to the small forces that were left on the initial structure to be given. Any error in HSE06's gap passes into these energies. Stiff modes rule the phonons' mean energy, so a Huang–Rhys factor made from it would be a lower bound. In our tests in GaN, this method's emission peaks were 0.15 to 0.9 eV too low.", "This method gives each carrier all of its band edge's move from r²SCAN to HSE06, or none of it, though a carrier may really take a part. Carriers that several atoms near the defect share are given none, which may leave the calculated state too low at a charge of +1. So the energy at a charge of +1 turns on that, and isn't settled. That leaves the list of stable charges and the level (+1/0) unsettled.", "These numbers aren't settled, and are only for information. The charges that came out stable are +1, 0 and −1. With the Fermi level at the valence-band top, the formation energy came out at 0.59 eV at a charge of +1. Counted from the valence-band top, the runs put the level (+1/0) at 1.21 eV."]}, "run_times": {"this_property": ["Our DFT code, r²SCAN single point (8 atoms, 128 k-points): 5 s on 4 vCPUs (AMD EPYC).", "Our DFT code, HSE06 single point with band energies (8 atoms, 128 k-points, bands at 3 k-points): 24 s on 16 vCPUs (AMD EPYC).", "Our DFT code, r²SCAN single point with band energies (8 atoms, 300 k-points, bands at 4 k-points): 7 s on 4 vCPUs (AMD EPYC).", "Our DFT code, r²SCAN DFPT Γ-point phonons, permittivity and Born charges with their ground state (8 atoms, 225 k-points, further k-points of its own for the field's response): 20 s on 16 vCPUs (AMD EPYC).", "pydefect, finite-size charge corrections, 14 runs: 2 to 3 s each on 4 vCPUs (AMD EPYC), summing to 41 s.", "Its runs, timed or not, include those on the perfect crystal, and any on an element, but not those behind its hull of competing phases."]}}